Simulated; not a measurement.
{"material": "amorphous Si₃₆Ge₈Se₅₆", "nominal_atomic_percent": {"Ge": 8.0, "Se": 56.0, "Si": 36.0}, "how_its_cells_were_made": "A learned potential (a NEP) cooled 6 melts of about 100 atoms (starting temperature 1200 K) at 0.7 K/ps, under 0.3 GPa, and another, PET-MAD, annealed them. VASP, in r²SCAN+rVV10 without spin, then relaxed each glass's atoms and volume at 0 K. The melts were cooled under a load, which was chosen to bring six trial glasses near their measured densities. So fast a quench leaves more disorder than a real glass has, and the composition may really crystallise or unmix.", "cells": 6, "density": {"method": "The volume that VASP's r²SCAN+rVV10 gave after the learned potential's quench.", "known_error": "It was about 4% under the measured density in 32 chalcogenide glasses and films.", "g_per_cm3": 3.46}, "thermal_conductivity": {"method": "Calculated by the harmonic theory of Allen and Feldman, in r²SCAN+rVV10 without spin, by our plane-wave PAW DFT code. That relaxed each cell's atoms again at its volume, to 0.003 eV/Å, and found its force constants by perturbation theory, at 300 eV and Γ. They were interpolated to 4×4×4 wavevectors, with the long-ranged forces of the Born charges. Those forces are left out in cell 6, where the filled and empty levels at that k-point, which may be a defect's, lie within 0.5 eV, and the levels there are smeared by 0.05 eV. A mode's diffusivity sums its couplings to the others by the heat flux, and we gave that sum's delta function a Gaussian's standard deviation of 0.52 to 0.54 meV, which is four spacings of the lower half of the modes. The modes have Bose–Einstein statistics, and the structure is frozen at every temperature. Anharmonicity, the long free paths of sound waves, any electrons' heat and a film's interfaces are left out.", "known_error": "It usually reads low, and it failed its check on changes. For about 35 chalcogenide glasses and films at room temperature, it gave a median of about 0.75 of the measured value, and 0.6 to 1.15 for eight in ten. Most bulk selenides read about 0.7, as did Ge₂Sb₂Te₅, the best-measured film, while one laboratory's films and two Te-rich glasses mostly read high. It followed the changes among bulk Ge–Ga–Se glasses, but among like tellurides it did worse than assuming none. Other temperatures are unchecked, and many such glasses soften or crystallise below 600 K.", "numerical_tests": "In tests on about ten chalcogenide cells, another k-point moved the value at 300 K by up to 4%, and the recommended 500 eV by about 1% at most. Leaving out the Born charges' forces lowered it by 2 to 6%. VASP's force constants, with our own sum, gave 7% more in one cell. Twice the atoms moved GeSe₂'s by −1 ± 3%.", "at_300_k_w_per_m_k": 0.175, "its_standard_error_over_the_cells": 0.004, "by_cell_at_300_k_w_per_m_k": {"1": 0.174, "2": 0.17, "3": 0.184, "4": 0.181, "5": 0.184, "6": 0.158}, "thermal_diffusivity_at_300_k_mm2_per_s": 0.138, "by_temperature_w_per_m_k": {"100 K": 0.144, "150 K": 0.158, "200 K": 0.167, "250 K": 0.172, "300 K": 0.175, "400 K": 0.179, "500 K": 0.181, "600 K": 0.182}}, "minimum_thermal_conductivity": {"method": "Cahill and Pohl's formula, for comparison, with the speeds of sound from Voigt's averages of VASP's r²SCAN+rVV10 elastic constants. For those a learned potential proposed how the ions follow a strain.", "known_error": "It reads high. For about 35 chalcogenides, the value at 300 K was a median 1.3 times the measured one, and 1.1 to 2.1 for eight in ten. Such cells' Young's moduli average about 14% under the measured ones, so the speeds are probably a little low.", "longitudinal_and_transverse_speeds_km_per_s": [2.81, 1.58], "at_300_k_w_per_m_k": 0.35, "at_high_temperature_w_per_m_k": 0.35}, "thermodynamics": {"method": "Our harmonic sums over the same r²SCAN+rVV10 modes of our DFT code, at constant volume.", "known_error": "They weren't checked against measurements. They leave out anharmonicity, expansion, the glass transition and the configurational entropy.", "heat_capacity_j_per_g_k": {"100 K": 0.228, "150 K": 0.288, "200 K": 0.327, "250 K": 0.352, "300 K": 0.368, "400 K": 0.387, "500 K": 0.396, "600 K": 0.402}, "vibrational_entropy_at_300_k_j_per_k_and_mole_of_atoms": 33.4, "zero_point_energy_mev_per_atom": 40.1}, "vibrations": {"method": "Our sums over the same harmonic r²SCAN+rVV10 modes and Allen–Feldman diffusivities of our DFT code, with the cells pooled. A participation ratio is 1 where all atoms share a mode's energy equally.", "known_error": "They weren't checked against measurements. In four cells of various glasses, VASP's wavenumbers agreed within about 5 cm⁻¹ (root mean square). So small a cell describes the lowest band poorly, and overstates a localised mode's participation ratio.", "columns": ["per cent of the modes", "their mean diffusivity in mm²/s", "per cent of the conductivity at 300 K", "their mean participation ratio at Γ", "per cent of the infrared intensity at Γ, by the Born charges of cells 1, 2, 3, 4 and 5"], "by_wavenumber_per_cm": {"0 to 50": [10.1, 0.382, 31.4, 0.33, 0.4], "50 to 100": [19.8, 0.209, 33.5, 0.36, 1.6], "100 to 150": [17.7, 0.131, 18.4, 0.39, 2.8], "150 to 200": [8.9, 0.063, 4.4, 0.24, 3.8], "200 to 250": [8.1, 0.029, 1.7, 0.14, 5.1], "250 to 300": [3.7, 0.015, 0.4, 0.1, 6.1], "300 to 350": [4.3, 0.019, 0.6, 0.09, 12.3], "350 to 400": [8.0, 0.08, 4.0, 0.14, 40.5], "400 to 450": [9.3, 0.067, 3.7, 0.15, 17.1], "450 to 500": [8.1, 0.04, 1.8, 0.12, 9.1], "500 to 550": [1.9, 0.006, 0.1, 0.04, 1.2], "550 to 600": [0.1, 0.001, 0.0, 0.02, 0.1]}}, "dielectric_response": {"method": "Perturbation theory in r²SCAN+rVV10 by our DFT code, on one shifted k-point, with the ions' part from the harmonic modes at Γ. One soft mode can dominate that part in a cell, so these are medians over cells 1, 2, 3, 4 and 5.", "known_error": "These weren't checked against measurements, and defect levels in a quenched cell's gap can inflate them. In 99 chalcogenide cells the electronic constant was a median 6% above that of a method in VASP, and the static one 9%.", "electronic_dielectric_constant": 6.15, "static_dielectric_constant": 8.17, "mean_born_charges_e": {"Ge": 1.19, "Se": -1.28, "Si": 1.73}}, "run_times": ["r²SCAN+rVV10 relaxation, perturbation theory with a field and Allen–Feldman sums in our DFT code, 5 runs (100 atoms): 671 to 778 s each on 16 vCPUs (AMD EPYC).", "r²SCAN+rVV10 relaxation, perturbation theory and Allen–Feldman sums in our DFT code (100 atoms): 634 s on 16 vCPUs (AMD EPYC)."]}